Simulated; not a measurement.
{"formula": "MgBeSn2As4", "space_group": "I-4", "property": "point defect", "of": {"defect": "V on Sn's site", "site": ["Sn", "2d", 0, 0.5, 0.75]}, "method": {"name": "r²SCAN+rVV10 supercell at one k-point, searched from several starting structures in PBEsol, corrected for its size, and set against HSE06's band edges", "program": "VASP 6.6.1, with our DFT code for the band edges and the permittivity, and pydefect 0.10.1 for the correction", "known_error": "Twenty-nine levels of Ti to Cu, nearly all in tetrahedral semiconductors, were 0.2 eV from measured ones on average, but both in gaps of over 3.5 eV were 0.8 too high; formation energies were 0.5 eV off for Schottky and Frenkel pairs, nearly all in halides, and a like calculation of neutral oxygen vacancies was 0.8 eV off."}, "notes": ["Charges from +1 to −3 were calculated, in a supercell of 48 atoms whose images lie 10.9 Å apart. There, at one mean-value k-point, away from Γ, VASP relaxed 24 defect structures with PBEsol, and then, with r²SCAN+rVV10, the best at each charge that the defect held. A relaxation stops, often at its first step in the second functional, once it is predicted to gain under 4 meV more in the first or 8 meV in the second, and that gain is counted. One that runs out of steps may have up to 50 meV left. The size correction (after Kumagai and Oba) uses a static permittivity of 13.0 to 13.3 by axis. Of two sites it is on the one that is lowest at a charge of +1, by 0.02 eV in PBEsol. Its other charges were started only there, and on another site its levels may differ.", "Where V has a partly filled d or f shell, its levels are less sure, since r²SCAN misplaces such a shell.", "The remaining notes are on the crystal's structure and ground state.", "With spin–orbit coupling a gap in r²SCAN+rVV10 is usually too narrow, so it needn't be nearer the real one than the gap without."], "caution": "Some of these results are doubtful; see the notes after them.", "structure": {"cell": {"a": 5.787, "c": 11.729}, "sites": [["Mg", "2a", 0, 0, 0], ["Be", "2c", 0, 0.5, 0.25], ["Sn", "2b", 0, 0, 0.5], ["Sn", "2d", 0, 0.5, 0.75], ["As", "8g", 0.2217, 0.273, 0.1341]], "relaxed_in": "r²SCAN+rVV10", "starting_structure": "a calculated one from the Open Quantum Materials Database"}, "values": {"host_band_gap_eV": 1.27, "stable_charges": [1, 0, -1], "transition_levels": [{"charges": "+1/0", "above_valence_band_eV": 0.02, "below_conduction_band_eV": 1.25}, {"charges": "0/-1", "above_valence_band_eV": 0.35, "below_conduction_band_eV": 0.92}], "formation_energy_with_fermi_level_at_valence_band_top_eV": {"+1": 1.78, "0": 1.8, "-1": 2.15, "-2": 3.77}, "formation_energy_with_fermi_level_in_mid_gap_eV": 1.51, "growth_for_these_energies": {"favours_the_defect": "most", "chemical_potentials_from_elements_at_0_K_eV": {"V": -1.28, "Sn": -0.22}, "in_equilibrium_with": ["the phases into which the crystal would decompose, in its place", "solid MgSnAs₂ from the Materials Project", "solid Mg₃As₂ from the Materials Project", "solid MgAs₄ from the Materials Project", "solid VAs from the Materials Project"]}, "unpaired_electrons": {"+1": 0, "0": 1, "-1": 2}, "capture_of_a_carrier": {"charge_before": 0, "captures": "electron", "zero_phonon_line_eV": 0.92, "relaxation_energy_eV": 0.16, "mean_phonon_energy_meV": 29, "huang_rhys_factor": 5.3, "classical_barrier_to_nonradiative_capture_eV": 0.93, "emission_peak_if_radiative_eV": 0.76, "emission_width_at_300_K_eV": 0.22}}, "ground_state": {"method": "r²SCAN+rVV10", "program": "our DFT code", "energy_above_hull_meV_per_atom": 23, "magnetic_order": "none"}, "notes_on_the_results": {"notes": ["Aligned by the mean electrostatic potential, HSE06's valence-band top lies 0.18 eV below r²SCAN+rVV10's, and its conduction-band bottom 0.17 eV above r²SCAN+rVV10's, whose gap is 0.91 eV with the supercell's settings. These values leave out spin–orbit coupling, which narrows the ground state's gap by 0.10 eV. Unless it is said below, a deep level stays put while those edges move, so its depth changes by that edge's shift.", "At a charge of +1, it has 4 As at 2.39 Å, where Sn had 4 As at 2.63 Å. At a charge of 0, with one unpaired electron and 79% of the atoms' spin on one V, it has 4 As at 2.42 to 2.47 Å, where Sn had 4 As at 2.63 Å. At a charge of −1, with two unpaired electrons and 88% of the atoms' spin on one V, it has 4 As at 2.49 Å, where Sn had 4 As at 2.63 Å.", "These energies put the crystal 23 meV per atom above its competing phases of other formulas, which is within the functional's error, so it is taken as level with them, which narrows the chemical potentials' range or fixes them.", "At a charge of 0 the defect can capture an electron from the conduction-band bottom, which frees 0.92 eV. The atoms then move, by 2.0 amu^½ Å in mass-weighted distance, and give 0.16 eV to phonons, so the emission peaks at 0.76 eV. Of that relaxation, 0.03 eV is the correction for the cell's size, mostly for the ions' polarisation beyond it. The motion and its forces are only those within the cell. By the forces that set off that motion, the phonons' mean energy is 29 meV, and so the Huang–Rhys factor is 5.3. That makes the band 0.16 eV wide at half its height in the cold, and 0.22 eV at 300 K. The two states' parabolas cross 0.93 eV up, which is the classical barrier to capture without light. Any error in HSE06's gap passes into these energies. Stiff modes rule the phonons' mean energy, so the Huang–Rhys factor is a lower bound. This isn't the light of a transition within V's own d or f shells, which wasn't calculated. In our tests in GaN, this method's emission peaks were 0.15 to 0.9 eV too low.", "With the Fermi level at the valence-band top, the formation energy is 6.71 eV at a charge of −3. By these runs that charge is never stable, and in a larger cell the defect may not keep it.", "The level (+1/0) lies inside r²SCAN's own valence band, and would leave the gap if it moved with that edge to HSE06's. The level (+1/0) lies so near the valence-band top that the charge +1 may not be stable. Only the nearest neighbours are listed, so longer bonds may be left out.", "The remaining notes are on the crystal's structure and ground state.", "At its size, the gap in r²SCAN+rVV10 is typically 20 to 40% too narrow, by our tests, and can be under half the real one."]}, "run_times": {"this_property": ["Our DFT code, r²SCAN single point, 2 runs (8 atoms): 7 s (200 k-points) and 8 s (4×4×4 k-mesh) on 4 vCPUs.", "Our DFT code, r²SCAN single point with band energies, 2 runs (8 atoms, 128 k-points): 10 s (bands at 8 k-points) and 16 s (bands at 97 k-points) on 4 vCPUs.", "Our DFT code, HSE06 single point with band energies (8 atoms, 75 k-points, bands at 2 k-points): 49 s on 16 vCPUs (AMD EPYC).", "Our DFT code, r²SCAN single point with band energies (8 atoms, 5×5×5 k-mesh, bands at 4 k-points): 8 s on 4 vCPUs (Intel Xeon 6975P-C).", "Our DFT code, r²SCAN DFPT Γ-point phonons, permittivity and Born charges with their ground state (8 atoms, 128 k-points, 9×9×9 k-mesh for the density and further k-points of its own for the field's response): 9.2 min on 4 vCPUs (Intel Xeon Platinum 8259CL).", "pydefect, finite-size charge corrections, 28 runs: 2 to 3 s each on 4 vCPUs (AMD EPYC), summing to 66 s.", "Its runs, timed or not, include those on the perfect crystal, and any on an element, but not those behind its hull of competing phases."]}}